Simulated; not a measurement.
{"series": "B as an interstitial at the grain boundaries of CoAl (CsCl type)", "what_changes": "the boundary", "about": "These values are gathered from the members' own records, and the series may have further members that aren't given here. A pair of members is compared in the methods that have both. The methods disagree on it if two put it in opposite orders, each by more than any stated margin, and it's otherwise too close to tell if one is within that margin. Signs are counted likewise. A percentage is null where the mean size is within the margin. Agreement between methods doesn't show that they're right.", "quantities": [{"quantity": "segregation energy, in eV: the guest's lowest form at the boundary less its lowest in the bulk, so negative where it's bound", "methods_and_checks": ["A guest is kept to its named sort of site, in the bulk too, though it may prefer another. In our tests on 6 cases in conducting compounds, twice the area moved the lowest segregation energy by 0.03 eV on average (3% of the mean size, and at most 0.05 eV), and the change in the work of separation by 0.02 eV on average (2% of the mean size, and at most 0.03 eV). Harder searches on other potentials found a form over 0.05 eV lower, in the bulk or at the boundary, in 1 of 20 random cases, and on the faces in 1 of 20. The wider cells were of NiAl, RuAl and TiN, the searches were in those, ZrN and TaN, and neither had a silicide or an antisite. An added guest in a conducting compound has many forms. Too few measurements could be compared to pass or fail our segregation energies in conducting compounds. Against the only one, a loosely measured free energy in NiAl, r²SCAN bound the guest too strongly, by 438% of the measured size."], "members": [{"member": "Σ3 (112)[1-10] symmetric tilt boundary"}, {"member": "Σ5 (310)[001] symmetric tilt boundary"}, {"member": "Σ9 (221)[1-10] symmetric tilt boundary"}]}, {"quantity": "change in the ideal work of separation, in eV for each guest, when the boundary is parted into two free faces, with the guest in its lowest form on or just under either face", "methods_and_checks": ["A guest is kept to its named sort of site, in the bulk too, though it may prefer another. In our tests on 6 cases in conducting compounds, twice the area moved the lowest segregation energy by 0.03 eV on average (3% of the mean size, and at most 0.05 eV), and the change in the work of separation by 0.02 eV on average (2% of the mean size, and at most 0.03 eV). Harder searches on other potentials found a form over 0.05 eV lower, in the bulk or at the boundary, in 1 of 20 random cases, and on the faces in 1 of 20. The wider cells were of NiAl, RuAl and TiN, the searches were in those, ZrN and TaN, and neither had a silicide or an antisite. An added guest in a conducting compound has many forms. Too few measurements could be compared to pass or fail our changes to cohesion in conducting compounds. r²SCAN had the right sign for 0 of 2 guests that mechanical tests find to strengthen NiAl's boundaries, or for 2 of 2 with the guest left where the cut finds it. No other compound was checked."], "members": [{"member": "Σ3 (112)[1-10] symmetric tilt boundary"}, {"member": "Σ5 (310)[001] symmetric tilt boundary"}, {"member": "Σ9 (221)[1-10] symmetric tilt boundary"}]}]}